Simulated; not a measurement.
{"property": "adsorption energy", "adsorbate": "TiF4", "adsorbate_name": "titanium tetrafluoride", "adsorbate_formula": "F4Ti", "surface": "α-cristobalite SiO₂(101) with 4.9 single silanols per nm²", "series": ["Adsorption of compounds of Ti on α-cristobalite SiO₂(101) with 4.9 single silanols per nm², changing the ligands", "Adsorption of the compounds MF4 on α-cristobalite SiO₂(101) with 4.9 single silanols per nm², changing the central atom M", "Adsorption of TiF4 on hydroxylated crystalline oxides, changing the oxide", "Adsorption of TiF4 on hydroxylated SiO₂, changing its form and face", "Adsorption of TiF4 on the metals, nitrides and oxides that meet in selective deposition, changing the surface"], "definition": "The energy of the slab with one adsorbate, less those of the relaxed clean slab and the free adsorbate, so that a negative one means binding. It has no zero-point, thermal or spin–orbit term.", "method": "Plane-wave PAW DFT, with a dipole correction and Gaussian smearing of 0.01 eV, extrapolated to none. r²SCAN+rVV10 relaxed the slabs at a cutoff of 570 eV with the Γ point. rev-vdW-DF2, RPBE-D3, HSE06-D3 and ωB97M-V are self-consistent single points on those structures, at 510 eV (570 for ωB97M-V). D3 is the dftd3 library's, with zero damping for RPBE and Becke–Johnson damping for HSE06. The free adsorbate is in a box, at Γ. The DFT code's cutoffs are the middle of a smooth edge, and its single points have its search for lower electronic states. The slab's runs have no spin, and that with the adsorbate was tested for a magnetic state.", "slab": "The slab was cut from the bulk crystal, with two sheets of tetrahedra. Its lowest layers are held at the bulk's places, and their cut bonds are capped with H. Its top was annealed with the learned potential PET-MAD-S 1.6, and r²SCAN+rVV10 then chose among several forms. Its cell has 64 O, 32 Si and 16 H, and one adsorbate on one side, which is 0.61 per nm².", "search": "The learned potential PET-MAD with D3 and another learned potential proposed poses from 208 starts and 48 further moves. DFT took a few steps in 10 trials, and went on to relax 3. The search was for the whole molecule, and didn't look for its reactions, whose products may lie much lower. Starts were put in contact, so a barrier may lie between the gas and a structure here.", "known_errors": "Against 14 measured energies of small molecules on hydroxylated silica, r²SCAN+rVV10 failed our check. It missed them by 0.51 eV on average (95% of their mean), mostly binding too strongly, and changes between like cases by 0.30 eV (326%). The other methods' errors in the energies were 83% in rev-vdW-DF2, 78% in RPBE-D3, 101% in HSE06-D3 and 93% in ωB97M-V. All but one of those cases set a powder against the best site of a small patch of glass, which has deep hollows and strained Si. They leave out additions across a Si–O bond, by a rule made after the first results. On quartz, the one crystal, r²SCAN+rVV10's error was 5%. None of those adsorbates had F or Ti. In 76 adsorptions of molecules on silicon and, less often, its oxide and nitride, mostly weak ones, the mean differences from our values corrected to CCSD(T) were 8% (0.05 eV) for r²SCAN+rVV10, 10% for rev-vdW-DF2, 12% for ωB97M-V, 15% for RPBE-D3 and 17% for HSE06-D3. In 70 random cases, two searches that were at least as thorough as this one differed by over 0.05 eV in five (by up to 1.2 eV, or about 50%), and in a sixth only one of them found a minimum with the molecule whole. So a lower structure is missed in a few per cent or more. In 25 cases, 1.3 to 2 times the area moved the energy by 0.02 eV on average (1%), and 0.19 at most. In 27 cases on nine crystalline faces, a slab half as thick again moved it by 0.01 eV on average (1%) and 0.08 at most, but on rutile TiO₂(110) the thickness moved it by up to 0.3 eV (12%).", "adsorption_energy_eV": {"r²SCAN+rVV10": -1.09, "rev-vdW-DF2": -0.76, "RPBE-D3": -0.54, "HSE06-D3": -0.99, "ωB97M-V": -1.01}, "agreement": "The 5 functionals agree on the sign. They span 0.55 eV, or 50% of r²SCAN+rVV10's value.", "log10_of_the_desorption_rate_per_s": {"about": "Only an estimate, which takes the binding energy for the barrier. Its prefactor of 1e16 per second is assumed, and could be off by two or three powers of ten. Each 0.1 eV of error in the energy is about another, and r²SCAN+rVV10 mostly binds too strongly, so the true rate is probably higher, and may lie outside the range. A reaction may come first.", "150 °C": {"r²SCAN+rVV10": 3, "range_over_the_functionals": [3, 10]}, "300 °C": {"r²SCAN+rVV10": 6, "range_over_the_functionals": [6, 11]}}, "in_r²SCAN+rVV10": {"geometry": {"about": "A bond here is a distance within 0.4 Å of the sum of two covalent radii, or 0.3 Å with H.", "binding": "Its Ti is bonded to 2 O of the surface. It accepts 2 hydrogen bonds.", "bonds_to_the_surface": {"adsorbate Ti (which had bonds to 4 F) to surface O (which had bonds to 1 H and 1 Si)": {"ang": [2.3, 2.33], "bond_index_ICOBI": [0.21, 0.19]}}, "hydrogen_bonds_ang": [{"surface O–H···F": 1.73}, {"surface O–H···F": 1.77}], "height_of_its_lowest_F_over_the_outermost_O_ang": 0.63, "its_most_changed_bonds_free_and_adsorbed_ang": {"Ti–F": [[1.748, 1.827], [1.748, 1.813], [1.748, 1.758], [1.748, 1.747]]}, "largest_move_in_the_slab_but_for_H_ang": {"O": 0.32}, "shortest_distance_to_its_periodic_images_ang": 9.4}, "parts_of_the_energy_eV": {"straining_the_slab": 0.38, "straining_the_adsorbate": 0.77, "joining_the_two_in_those_shapes": -2.24}, "rVV10's_term_within_the_whole_eV": -0.21, "bader_charges_e": {"net_on_the_adsorbate's_atoms": -0.08, "at_its_closest_bonds_before_and_after": {"adsorbate Ti (which had bonds to 4 F)": [2.42, 2.47], "surface O (which had bonds to 1 H and 1 Si)": [-1.46, -1.43]}}, "dipole_of_the_free_adsorbate_debye": 0.0, "shift_of_the_vacuum_level_on_adsorption_eV": 0.46, "vibrations": {"about": "Harmonic and unscaled. The slab is fixed but for atoms bonded to the adsorbate (unless 6.5 or more times as heavy as their partner), so some modes are partly the slab's. The zero-point change is with all of it fixed. The adsorbed list has only modes with over 12% of their kinetic energy on the adsorbate, so it may lack the Ti–O stretching against the surface, in which mostly the slab's lighter atom moves. Modes against the surface are rough, and those under 100 cm⁻¹ aren't listed.", "free_per_cm": [801, 798, 798, 707, 214, 213, 213, 188, 188], "adsorbed_per_cm": [757, 738, 681, 671, 591, 307, 294, 258, 256, 240, 220, 191, 153, 137, 112], "change_of_zero_point_energy_on_adsorption_eV": 0.03}, "other_relaxed_structures": [{"binding": "Its Ti is bonded to 2 O of the surface. It accepts 1 hydrogen bond.", "closest_bonds": ["adsorbate Ti (which had bonds to 4 F) to surface O (which had bonds to 1 H and 1 Si), 2.31 Å", "adsorbate Ti (which had bonds to 4 F) to surface O (which had bonds to 1 H and 1 Si), 2.38 Å"], "energy_from_the_same_zero_eV": -0.91}, {"binding": "Its Ti is bonded to 1 O of the surface. It accepts 2 hydrogen bonds.", "closest_bonds": ["adsorbate Ti (which had bonds to 4 F) to surface O (which had bonds to 1 H and 1 Si), 2.24 Å"], "energy_from_the_same_zero_eV": -0.84}], "structure": {"about": "In Å, from the slab's nearest atom, with z along the outward normal.", "cell_ang": [[12.857, 0.0, 0.0], [-2.052, 12.692, 0.0], [0.0, 0.0, 25.0]], "adsorbate": ["Ti -1.58 2.67 1.28", "F -1.27 1.04 0.55", "F -1.91 4.46 1.04", "F -0.30 2.71 2.48", "F -2.95 2.31 2.31"], "nearest_atoms_of_the_slab": ["H 0.00 0.00 0.00", "H -2.88 5.79 0.40", "O -3.08 2.71 -0.47", "H -3.55 3.54 -0.32", "O 0.25 3.19 -0.05", "H 1.02 2.97 0.48", "O -3.58 6.24 -0.11", "O 0.67 -0.56 -0.42", "O -2.46 0.72 -2.06", "O -0.84 4.60 -1.90", "Si -3.31 2.07 -1.99", "Si 0.52 3.81 -1.56", "Si 0.42 -1.10 -1.92", "O -1.12 -1.48 -2.25", "Si -2.59 -0.86 -2.44", "Si -3.23 6.94 -1.53"]}}, "orbital_levels_from_the_vacuum_eV": {"about": "A thin slab's edges differ from a thick crystal's, and may be those of either face. An empty level within 1.2 eV of the vacuum is left out.", "r²SCAN+rVV10": {"clean_slab_over_the_whole_zone": {"highest_filled": -8.31, "lowest_empty": -1.59}, "free_adsorbate": {"highest_filled": -10.9, "lowest_empty": -3.96}, "with_the_adsorbate_on_the_mesh": {"highest_filled": -8.55, "lowest_empty": -4.35, "shares_of_those_on_the_adsorbate": [0.0, 0.96]}}, "HSE06": {"clean_slab_over_the_whole_zone": {"highest_filled": -9.17, "lowest_empty": -1.4}, "free_adsorbate": {"highest_filled": -12.09, "lowest_empty": -3.48}, "with_the_adsorbate_on_the_mesh": {"highest_filled": -9.49, "lowest_empty": -3.83, "shares_of_those_on_the_adsorbate": [0.0, 0.96]}}}, "runs_below": "They are those on the slab with its adsorbate, and any that ran out of memory. The references' had like inputs, and are left out with their warnings. The first steps were stopped after six on purpose, which the DFT code can call a failure.", "run_times": ["relaxations with a learned potential, and not DFT (117 atoms): 20 s on one shared H100.", "search for poses with the learned potential PET-MAD-S 1.6.0 and D3 (117 atoms): 1,297 s on 16 vCPUs (AMD EPYC).", "r²SCAN+rVV10 first steps from several poses in the DFT code, 3 runs (117 atoms): 140 to 316 s each on 8 vCPUs (AMD EPYC).", "r²SCAN+rVV10 relaxation, 3 runs (117 atoms): 39 to 105 s each on 8 vCPUs (AMD EPYC).", "r²SCAN+rVV10 forces at displaced structures, for vibrations, in the DFT code (117 atoms): 1,417 s on 8 vCPUs (AMD EPYC).", "r²SCAN+rVV10 single point, 3 runs (117 atoms): 152 to 244 s each on 8 vCPUs (AMD EPYC).", "rev-vdW-DF2 and RPBE single points (117 atoms): 37 s on 8 vCPUs (AMD EPYC).", "HSE06 single point (117 atoms): 19 s on one H200.", "ωB97M-V single point (117 atoms): 24 s on one H200."]}